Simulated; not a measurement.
{"formula": "GeAsP", "space_group": "P1", "property": "Bader charges", "method": {"name": "r²SCAN+rVV10, with Bader's analysis of the density", "program": "our DFT code", "known_error": "In our tests on over 100 crystals, our DFT code's and VASP's mean charges of an element differed by 0.01 e in the median, and by about 0.3 e at most, in perchlorates, where our DFT code's match a calculation with all the electrons."}, "notes": ["Sites are numbered by element in the order of the structure's list, and are given only where an element's atoms differ by 0.05 e or more.", "A Bader charge is not an oxidation state: in a salt it's usually smaller, and in an alloy it also counts how the atoms share the space.", "Our own script averages the atoms' charges, and gives any maximum of the density on a bond between two like atoms of a non-metal or metalloid to those atoms."], "caution": "The crystal's structure or ground state is in some doubt; see the notes after the results.", "structure": {"cell": {"a": 4.988, "b": 5.075, "c": 5.307, "alpha": 89.93, "beta": 89.45, "gamma": 88.81}, "sites": [["Ge", "1a", 0, 0, 0], ["Ge", "1a", 0.3183, 0.1798, 0.3032], ["As", "1a", 0.6552, 0.8126, 0.2636], ["As", "1a", 0.8313, 0.3455, 0.7087], ["P", "1a", 0.1704, 0.6616, 0.738], ["P", "1a", 0.4837, 0.4955, 0.9947]], "relaxed_in": "r²SCAN+rVV10", "starting_structure": "a calculated one from the Alexandria database"}, "values": {"mean_charges_e": {"Ge": 0.32, "As": -0.06, "P": -0.25}, "charges_of_unlike_sites_e": {"As1": -0.18, "As2": 0.05}, "mean_basin_volumes_Å3": {"Ge": 20.9, "As": 24.6, "P": 21.7}}, "ground_state": {"method": "r²SCAN+rVV10", "program": "our DFT code", "energy_above_hull_meV_per_atom": 108, "magnetic_order": "none"}, "notes_on_the_results": {"notes": ["The remaining notes are on the crystal's structure and ground state.", "In r²SCAN+rVV10, a gap as narrow as this crystal's is often half the real one, or less."]}, "run_times": {"this_property": ["Our DFT code, r²SCAN+rVV10 single point with Bader charges (6 atoms, 288 k-points): 14 s on 16 vCPUs (Intel Xeon)."]}}